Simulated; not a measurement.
{"title": "Selective deposition: a molecule's loss from a full layer of SiMe₂(nBu)(NMe₂) [butyl(dimethylamino)dimethylsilane] on bare W(110), by H₂O [water]", "notation": "A star marks what is bound to the surface. Where an atom or a bond is called the face's, it may be the layer's.", "scope": "Only a few sorts of loss were searched, and “the by-product” is whatever leaves the layer. The co-reactant has to react within the layer. Any that splits elsewhere on the metal and diffuses in is left out. No other isomer of what leaves was searched.", "series": [{"series": "Selective deposition: a molecule's loss from a layer of SiMe₂(nBu)(NMe₂) [butyl(dimethylamino)dimethylsilane] on each surface, by H₂O [water]", "what_changes": "the surface"}, {"series": "Selective deposition: a molecule's loss from a layer of each inhibitor on bare W(110), by H₂O [water]", "what_changes": "the inhibitor"}, {"series": "Selective deposition: a molecule's loss from a layer of SiMe₂(nBu)(NMe₂) [butyl(dimethylamino)dimethylsilane] on bare W(110), by each co-reactant", "what_changes": "the co-reactant"}], "method": {"slab": "The slab was cut from the bulk crystal, with 4 atomic layers. The lowest 2 are held at the bulk's places. Its pattern was then repeated in a wider cell. It carries a layer of SiC₈H₂₀N from SiMe₂(nBu)(NMe₂), held by C–W and N–W bonds (SiMe₂(nBu)(NMe₂) → SiC₈H₂₀N* + ½ H₂), with 3 in the cell, or 2.0 per nm². Learned potentials proposed that packing, and it's full by our own criterion. For each sort of loss up to three molecules were tried, from the half that the potential finds better held (or the nearest pairs, for a disulfide), and the easiest is given. A weaker one may go sooner, and the last ones later. For this record DFT relaxed all but the 42 held atoms of the slab's 174 (W₈₄Si₃C₂₄H₆₀N₃), in a periodic cell of 12.94 by 12.94 Å at 118° (1.48 nm²) that is 30 Å high.", "dft": "Plane-wave PAW DFT, with a cutoff of 540 eV (around which the plane waves fade out), a 2×2 mesh of k-points shifted from Γ by 0.5 and 0.5 of a step, Gaussian smearing of 0.2 eV and a dipole correction. Each gas is one molecule in a box, at the same cutoff. Structures were converged on r²SCAN+rVV10's own forces, to 0.03 eV/Å unless a doubt says otherwise, by our optimiser, in which a learned potential only chooses the next point. Each energy is then a single point with a search for lower electronic states, magnetic ones included. The values in optB88-vdW, rev-vdW-DF2 and RPBE are such single points on r²SCAN+rVV10's structures, and not those methods' own minima or saddles. RPBE has no dispersion term, so can put a state that dispersion binds, as it does a large adsorbed molecule, far too high.", "search_for_poses": "The bound state is the lowest unreacted one that the searches for reactions met, so only places near the reacting sites were tried.", "search_for_reactions": "The sorts of reaction were chosen by rule, from the molecule's groups and the face's sites. Each was searched with the potential PET-MAD (PET-MAD-S 1.6, learned from r²SCAN without spin), with D3(BJ) added, from many docked starts at a few sites of each kind, by climbing from half-made bonds and by driving them. DFT followed the likeliest paths of the likeliest sorts, going by their tops and by how firmly their products are held. A product is its own path's, and a lower one may lie at another site. A saddle has a negative curvature in DFT, and was followed down on both sides. No barrier was searched for between the gas, the bound state and a path's own start. A lower path, or another reaction altogether, may exist.", "warnings": "The optimiser's points go through the program's interface for dynamics, which can warn of a trajectory's energy whenever the search jumps to an unrelated structure. A real change of electronic state at a given structure shows against its single point, and is then listed as a doubt.", "states": "All of these are r²SCAN+rVV10's, unless a key names another method. An atom's number is its place in the cell, and a bonded neighbour is any atom within about 1.3 times the sum of the covalent radii, which at a saddle can be a mere contact. Energies count from the surface before the step, with any arriving gas far away. An imaginary wavenumber is from DFT's curvature along a direction that the optimiser's model gave, so its size is a lower limit. Where a molecule has no bound empty level, its LUMO is a state of its box. The dipole is the whole cell's, and is positive where its positive end is on top. Lists of vibrations hold the other atoms still, and so can give a smaller imaginary one. Positions are those of the molecule and the atoms that hold it, with the vacuum along +z."}, "known_errors": ["This method's transition states missed our check against measurements: r²SCAN+rVV10 put 18 of 19, mostly of small molecules on silicon and metals, lower against the gas than experiments do, and was off by 0.38 eV on average (76% of their mean size, or 3.7 decades in a rate at 250 °C), and rev-vdW-DF2 by 0.30 eV (59%). A second check judged r²SCAN+rVV10's mean errors by pass marks that we fixed beforehand. Its measurements are mostly of small molecules, and its desorptions mostly of weakly bound ones, near 200 K. The 55 free-energy barriers to desorption from metals were 22% off, mostly too high, which passes, but is no better than guessing one value for all (rev-vdW-DF2 was 30% off, mostly too low, and misses). Without Au and Ag r²SCAN+rVV10's error is 32%, which would miss. The 31 on bare oxides and graphite were 18% off, which passes (rev-vdW-DF2 was 29% off, and misses). The 20 prefactors of desorption were 1.5 decades off, mostly too high, which only just passes, but is no better than guessing one value for all. The 16 free-energy barriers to a first reaction on metals were 26% off, mostly too low, which misses (rev-vdW-DF2 was 26% off, mostly too low, and misses). The 14 free-energy barriers to a layer's decomposition on metals were 51% off, mostly too high, which misses, and is no better than guessing one value for all (rev-vdW-DF2 was 50% off, and misses). The worst was four times too high, in a perfect layer that left its fragments no free site, and 3 more layers gave no value. The 10 chances that a precursor reacts at a collision were 4.2 decades off, too high in 8, which misses, and is no better than guessing one value for all (rev-vdW-DF2 was 4.0 decades off, too high in 8, and misses). About half of those references are our estimates from the dose that saturates a face, whereas the calculation is for its best site. The 12 chances that H₂ or CH₄ reacts at a collision with a metal were 1.6 decades off, too high in 12, which passes (rev-vdW-DF2 was 1.0 decades off, too high in 10, and passes). The 43 full layers' densities were 27% off, which misses. On metals the outcome was right for 42 of 43 molecules that react on heating, and 18 of 27 that leave whole, which misses. Another 5 of its slowest cases hadn't ended. No rate was checked for a precursor of Mo, Ru or Hf, on a native oxide, or for any precursor on a layer.", "Outside the rates, energies are electronic ones, extrapolated to no smearing, with no zero-point, thermal or entropy terms and no spin–orbit coupling. They hold for this slab and coverage, and the slab's size wasn't varied for this case.", "The layer is one small, perfect patch, and its neighbours' rearranging adds noise to every energy. A molecule beside a gap, a step or an earlier loss may go much sooner. One that has made further bonds to the face or to its neighbours, which this layer leaves out, may go much later.", "These are calculated steps on ideal slabs, and no forecast of whether or where a film grows, even where the methods agree. A rule that we built on such steps called 22 of 50 published cases of selective deposition rightly (44%), where always saying “no selectivity” gets 25."], "doubts": ["Some of these results are doubtful; see the notes after them."], "binding": {"value": {"quantity": "adsorption energy, which is negative where it binds. With its sign turned it's the barrier to desorption, if none lies in the way of adsorption", "eV": {"r²SCAN+rVV10": -0.25, "optB88-vdW": -0.21, "rev-vdW-DF2": -0.14, "RPBE": 0.52}, "agreement": "The slab's 3 methods with dispersion agree on the sign, and span 0.11 eV, or 44% of r²SCAN+rVV10's value. RPBE, without dispersion, has the opposite sign to r²SCAN+rVV10."}, "held_by": "no bond or hydrogen bond, going by distances", "shortest_distances_Å": {"its H to the face's H": 2.02}, "states": {"the surface alone": {"bonded_neighbours_Å": {"H119": "C116 1.09", "H121": "C120 1.16, W78 2.02"}, "bader_charges_e": {"H119": -0.01, "H121": -0.06}, "work_function_eV": 2.85, "dipole_e_Å": 1.8}, "the free molecule": {"bonded_neighbours_Å": {"O175": "H176 0.96, H177 0.96", "H176": "O175 0.96"}, "bader_charges_e": {"O175": -1.13, "H176": 0.57}, "homo_lumo_gap_eV": {"r²SCAN+rVV10": 7.22}}, "the bound molecule": {"bonded_neighbours_Å": {"H119": "C116 1.09", "H121": "C120 1.15, W78 2.04", "O175": "H177 0.96, H176 0.98", "H176": "O175 0.98"}, "bader_charges_e": {"H119": 0.03, "H121": -0.07, "O175": -1.17, "H176": 0.55, "sum over the atoms from the gas": -0.05}, "work_function_eV": 2.98, "dipole_e_Å": 1.7}}, "vibrations": {"method": "r²SCAN+rVV10, harmonic, with imaginary wavenumbers written as negative", "moving_atoms": "H2O", "zero_point_energy_less_the_reactants_eV": 0.07, "wavenumbers_per_cm": [3816, 3523, 1633, 502, 334, 305, 163, 111, 95]}, "positions_Å": "W78 -3.13 7.11 12.68; C116 -2.35 8.50 17.49; H119 -2.53 7.43 17.52; C120 -3.44 8.65 14.61; H121 -3.20 7.52 14.68; O175 -3.89 5.82 16.40; H176 -3.87 5.77 15.42; H177 -4.28 6.68 16.57"}, "reactions": [{"sort": "the group's replacement by the co-reactant", "equation": "C₈H₂₀NSi* + H₂O → SiMe₂(nBu)(NMe₂) + OH*", "reacting_bonds": {"where_the_path's_search_began": "at a W atom bonded to ten W, for the second molecule that was tried", "bonds_to_form": ["H176–C90"], "bonds_to_break": ["O175–H176"], "pairs_that_the_search_drew_together": ["O175–W84"], "bonds_free_to_break_or_stay": ["C90–W80", "C90–W81", "N107–W76"]}, "outcome": "One saddle was found on the path.", "doubts": ["Some of these results are doubtful; see the notes after them."], "values": [{"quantity": "barrier, from the bound molecule to the highest saddle", "eV": {"optB88-vdW": 0.78, "RPBE": 0.79}}, {"quantity": "energy of the highest saddle, from the reactants apart", "eV": {"optB88-vdW": 0.57, "rev-vdW-DF2": 0.6, "RPBE": 1.3}}, {"quantity": "reaction energy with all the products on the surface, from the reactants apart", "eV": {"optB88-vdW": -1.0, "rev-vdW-DF2": -0.8, "RPBE": -0.55}}, {"quantity": "reaction energy with the by-product in the gas, from the reactants apart", "eV": {"optB88-vdW": 0.27, "rev-vdW-DF2": 0.17, "RPBE": -2.03}}, {"quantity": "desorption energy of the by-product, which includes the surface's relaxation afterwards, with no barrier searched for", "eV": {"r²SCAN+rVV10": 1.14, "optB88-vdW": 1.27, "rev-vdW-DF2": 0.98, "RPBE": -1.49}, "agreement": "The slab's 3 methods with dispersion agree on the sign, and span 0.29 eV, or 25% of r²SCAN+rVV10's value. RPBE, without dispersion, has the opposite sign to r²SCAN+rVV10."}], "states": [{"state": "the path's start", "is": "a minimum", "energy_eV": 0.15, "lengths_Å": {"H176–C90": 2.33, "O175–H176": 0.98, "O175–W84": 2.26, "C90–W80": 2.3, "C90–W81": 2.46, "N107–W76": 2.43}, "other_bonds_since_the_reactants": "W83–O175 formed"}, {"state": "the saddle", "is": "a saddle", "lengths_Å": {"H176–C90": 1.44, "O175–H176": 1.21, "O175–W84": 2.17, "C90–W80": 2.46, "C90–W81": 2.78, "N107–W76": 2.41}, "angles_deg": {"O175–H176–C90": 165, "W80–C90–H176": 67, "W81–C90–H176": 101}, "imaginary_wavenumber_per_cm": 1197, "bonded_neighbours_Å": {"W76": "N107 2.41, 10 W at 2.72 to 3.16", "W80": "C90 2.46, 10 W at 2.66 to 3.25", "W81": "H91 2.11, 10 W at 2.67 to 3.20", "W84": "O175 2.17, 10 W at 2.62 to 3.19", "C90": "H92 1.11, H91 1.14, Si85 1.86, W80 2.46", "N107": "C106 1.48, C108 1.48, Si85 1.81, W76 2.41", "O175": "H177 0.97, H176 1.21, W84 2.17, W83 2.32", "H176": "O175 1.21"}, "bader_charges_e": {"W76": 0.19, "W80": 0.13, "W81": 0.02, "W84": 0.16, "C90": -1.2, "N107": -1.46, "O175": -1.25, "H176": 0.49}, "work_function_eV": 2.67, "dipole_e_Å": 1.95, "other_bonds_since_the_reactants": "W83–O175 formed"}, {"state": "the path's end", "is": "a minimum", "lengths_Å": {"H176–C90": 1.1, "O175–H176": 2.62, "O175–W84": 2.12, "C90–W80": 3.99, "C90–W81": 3.89, "N107–W76": 2.66}, "bonded_neighbours_Å": {"W76": "10 W at 2.72 to 3.18", "W80": "O175 2.24, 10 W at 2.68 to 3.20", "W81": "10 W at 2.64 to 3.17", "W84": "O175 2.12, 10 W at 2.66 to 3.17", "C90": "H92 1.09, H91 1.09, H176 1.10, Si85 1.86", "N107": "C106 1.47, C108 1.48, Si85 1.80", "O175": "H177 0.97, W84 2.12, W80 2.24, W83 2.27", "H176": "C90 1.10"}, "bader_charges_e": {"W76": 0.13, "W80": 0.13, "W81": -0.08, "W84": 0.17, "C90": -0.79, "N107": -1.44, "O175": -1.28, "H176": 0.02}, "work_function_eV": 2.72, "dipole_e_Å": 1.91, "other_bonds_since_the_reactants": "W80–O175 and W83–O175 formed, and W81–H91 parted"}, {"state": "the surface after the step", "is": "a minimum", "lengths_Å": {"O175–W84": 2.1}, "bonded_neighbours_Å": {"W76": "10 W at 2.68 to 3.13", "W80": "O175 2.21, 10 W at 2.67 to 3.22", "W81": "10 W at 2.64 to 3.18", "W84": "O175 2.10, 10 W at 2.67 to 3.18", "O175": "H177 0.96, W84 2.10, W80 2.21, W83 2.26"}, "bader_charges_e": {"W76": -0.07, "W80": 0.14, "W81": -0.09, "W84": 0.18, "O175": -1.29}, "work_function_eV": 3.04, "dipole_e_Å": 1.64, "other_bonds_since_the_reactants": "W80–O175 and W83–O175 formed"}, {"state": "the leaving gas", "is": "a molecule of SiC₈H₂₁N", "lengths_Å": {"H176–C90": 1.09}, "bonded_neighbours_Å": {"C90": "H91 1.09, H92 1.09, H176 1.09, Si85 1.88", "N107": "C108 1.45, C106 1.45, Si85 1.73", "H176": "C90 1.09"}, "bader_charges_e": {"C90": -0.72, "N107": -1.52, "H176": -0.01}, "homo_lumo_gap_eV": {"r²SCAN+rVV10": 4.74}}], "vibrations_at_its_top": {"method": "r²SCAN+rVV10, harmonic, with imaginary wavenumbers written as negative", "moving_atoms": "C8H22NOSi", "zero_point_energy_less_the_reactants_eV": -0.06, "wavenumbers_per_cm": [3644, 3090, 3088, 3087, 3081, 3079, 3051, 3045, 3015, 3008, 3007, 3004, 3003, 3000, 2981, 2970, 2927, 2850, 2849, 2808, 2481, 1523, 1500, 1493, 1486, 1484, 1479, 1478, 1456, 1451, 1447, 1439, 1421, 1396, 1394, 1385, 1363, 1362, 1316, 1298, 1269, 1259, 1235, 1211, 1182, 1158, 1150, 1116, 1089, 1083, 1066, 1055, 1027, 1019, 994, 919, 910, 883, 872, 830, 774, 755, 739, 719, 698, 683, 660, 611, 575, 547, 470, 456, 451, 430, 377, 373, 348, 321, 314, 295, 282, 265, 251, 246, 243, 231, 214, 203, 172, 166, 146, 132, 106, 97, 89, 69, 66, 48, -1202]}, "positions_Å": {"the saddle": "W76 10.18 1.66 12.72; W80 12.84 0.01 12.68; W81 12.77 2.74 12.64; W83 15.64 -1.65 12.78; W84 15.52 1.12 12.59; Si85 11.34 0.75 15.79; C86 11.66 1.32 17.57; H87 12.40 0.65 18.02; H88 12.08 2.33 17.60; H89 10.77 1.30 18.20; C90 12.93 1.11 14.88; H91 12.89 2.23 14.69; H92 13.64 1.20 15.73; C93 12.57 -3.05 18.73; C94 11.50 -2.19 18.07; C95 11.79 -1.92 16.59; C96 10.73 -1.01 15.94; H97 12.30 -3.32 19.75; H98 13.53 -2.51 18.77; H99 12.74 -3.98 18.17; H100 11.40 -1.25 18.61; H101 10.53 -2.69 18.14; H102 11.84 -2.87 16.05; H103 12.80 -1.49 16.49; H104 10.42 -1.45 14.98; H105 9.82 -1.02 16.56; C106 8.72 1.36 15.62; N107 10.04 1.81 15.12; C108 10.21 3.21 15.60; H109 8.70 1.32 16.72; H110 8.48 0.37 15.21; H111 7.96 2.07 15.28; H112 9.99 3.29 16.67; H113 9.50 3.85 15.05; H114 11.22 3.56 15.40; O175 15.24 -0.05 14.40; H176 14.11 0.33 14.58; H177 15.92 0.20 15.04", "the surface after the step": "W76 10.25 1.63 12.64; W80 12.89 -0.01 12.67; W81 12.72 2.76 12.61; W83 15.65 -1.67 12.73; W84 15.48 1.16 12.63; O175 14.61 -0.14 14.04; H177 14.63 -0.03 15.00"}, "notes_on_the_results": {"doubts": ["The path's start lies 0.40 eV above the adsorbed complex. No path up to it was converged, so a higher saddle may lie there."]}}], "rates": {"about": "Rates are by transition-state theory, from each named method's energies on r²SCAN+rVV10's structures, with a value for each temperature. The spread is the range of the methods' logarithms. rev-vdW-DF2 and optB88-vdW are close kin, so their agreement shows little. Gases are ideal, with their translation, rigid rotation, symmetry number and spin. Calculated vibrations are r²SCAN+rVV10's harmonic ones, of the whole molecule and of the surface's light atoms that it engages. A small imaginary one counts as real, and any under 50 cm⁻¹ is raised to that. Every site is taken to cover 0.2 nm², to match the calculated one, to ignore its neighbours and to trap each molecule that strikes it while it's empty. Desorption follows from that by detailed balance. “At once” marks a constant over kT/h, about 10¹³ s⁻¹, where this theory fails and no spread is given. A reaction's rate is how fast an unreacted site is converted for good, if that were its only reaction. A layer's group that leaves as a molecule counts as lost only once it's in the gas. The rate includes the wait for a molecule, so it can't exceed the collisions, and methods that all reach that limit may still differ on the barrier. Tunnelling, other conformers and a weakly bound molecule's free gliding are left out, so the spread isn't the whole error. These are single steps on an ideal face, and not rates of growth.", "celsius": [150, 250, 350, 450], "gas_pressure_Pa": 10, "log10_collisions_with_a_site_per_second": [4.8, 4.7, 4.7, 4.7], "the_whole_molecule": {"vibrations": "calculated", "entropy_of_adsorption_J_per_mol_K_at_250_C_and_1_bar": -129, "desorption": {"log10_rate_constant_per_second": {"r²SCAN+rVV10": ["at once", "at once", "at once", "at once"], "rev-vdW-DF2": ["at once", "at once", "at once", "at once"], "optB88-vdW": ["at once", "at once", "at once", "at once"]}}, "log10_share_of_sites_taken_if_it_did_not_react": {"r²SCAN+rVV10": [-8.7, -9.1, -9.3, -9.5], "rev-vdW-DF2": [-10.1, -10.2, -10.3, -10.3], "optB88-vdW": [-9.2, -9.5, -9.7, -9.8], "spread": [1.4, 1.1, 1.0, 0.8]}}, "reactions": [{"equation": "C₈H₂₀NSi* + H₂O → SiMe₂(nBu)(NMe₂) + OH*", "vibrations": "calculated", "over_its_transition_state_from_the_bound_molecule": {"log10_prefactor_per_second_at_250_C": 11.5, "arrhenius_activation_energy_eV_at_250_C": {"r²SCAN+rVV10": 0.58, "rev-vdW-DF2": 0.57, "optB88-vdW": 0.62}, "log10_rate_constant_per_second": {"rev-vdW-DF2": [4.7, 6.0], "optB88-vdW": [4.1, 5.5, 6.5]}}, "log10_reverse_rate_constant_per_second": {"rev-vdW-DF2": [-4.4, -1.6, 0.4, 1.8], "optB88-vdW": [-6.4, -3.2, -1.0, 0.6]}, "desorption_of_its_by_product": {"log10_prefactor_per_second_at_250_C": 18.8, "arrhenius_activation_energy_eV_at_250_C": {"r²SCAN+rVV10": 1.1, "optB88-vdW": 1.23}, "log10_rate_constant_per_second": {"r²SCAN+rVV10": [5.7, 8.2, 9.9, 11.1], "rev-vdW-DF2": [7.7, 9.8, 11.3, 12.3], "optB88-vdW": [4.1, 7.0, 8.9, 10.2], "spread": [3.6, 2.8, 2.4, 2.1]}}, "log10_chance_that_a_colliding_molecule_reacts_before_it_leaves": {"rev-vdW-DF2": [-10.2, -9.0, -8.1], "optB88-vdW": [-9.8, -8.7, -7.3]}, "log10_rate_per_site_per_second": {"rev-vdW-DF2": [-5.4, -4.2, -3.4, -2.8], "optB88-vdW": [-5.1, -3.2, -2.6]}}]}, "notes_on_the_results": {"doubts": ["The layer is crowded, in that its weakest molecule gains 1.0 eV less than a lone one in r²SCAN+rVV10. Any one molecule's loss can relieve that, so a fast loss may only thin the layer."]}, "run_times": ["r²SCAN+rVV10 relaxation, with the learned potential PET-MAD choosing the steps, 6 runs (146 to 177 atoms): 247 to 1,277 s each on 16 vCPUs (AMD EPYC, Intel Xeon).", "r²SCAN+rVV10 single point, with a search for lower electronic states, 9 runs (146 to 177 atoms): 1,328 to 4,295 s each on 16 vCPUs (AMD EPYC, Intel Xeon).", "r²SCAN+rVV10 relaxation of a molecule in the DFT code, with the learned potential PET-MAD choosing the steps (3 atoms): 14 s on 8 vCPUs (AMD EPYC).", "r²SCAN+rVV10 single point of a molecule in the DFT code, with a search for lower electronic states (3 atoms): 15 s on 8 vCPUs (AMD EPYC).", "search for the step's paths with the learned potential PET-MAD and D3(BJ) (177 atoms): 4,071 s on 32 vCPUs (AMD EPYC).", "r²SCAN+rVV10 search for saddles and their ends in the DFT code, with the learned potential PET-MAD choosing the steps (177 atoms): 6,083 s on 16 vCPUs (Intel Xeon).", "r²SCAN+rVV10 relaxation of a molecule in the DFT code, with the learned potential PET-MAD choosing the steps (31 atoms): 62 s on 16 vCPUs (AMD EPYC).", "r²SCAN+rVV10 single point of a molecule in the DFT code, with a search for lower electronic states (31 atoms): 120 s on 16 vCPUs (Intel Xeon).", "anneals by molecular dynamics, and relaxations with a learned potential, and not DFT (146 atoms): 66 s on one shared H100.", "rev-vdW-DF2 single point of a molecule in the DFT code, with a search for lower electronic states (3 atoms): 9 s on 8 vCPUs (AMD EPYC).", "optB88-vdW single point of a molecule in the DFT code, with a search for lower electronic states (3 atoms): 16 s on 8 vCPUs (AMD EPYC).", "RPBE single point of a molecule in the DFT code, with a search for lower electronic states (3 atoms): 6 s on 8 vCPUs (AMD EPYC).", "rev-vdW-DF2 single point of a molecule in the DFT code, with a search for lower electronic states (31 atoms): 71 s on 16 vCPUs (Intel Xeon).", "optB88-vdW single point of a molecule in the DFT code, with a search for lower electronic states (31 atoms): 81 s on 16 vCPUs (Intel Xeon).", "RPBE single point of a molecule in the DFT code, with a search for lower electronic states (31 atoms): 35 s on 16 vCPUs (Intel Xeon).", "rev-vdW-DF2 single point, with a search for lower electronic states (174 atoms): 1,036 s on 16 vCPUs (Intel Xeon).", "optB88-vdW single point, with a search for lower electronic states (174 atoms): 802 s on 16 vCPUs (Intel Xeon).", "RPBE single point, with a search for lower electronic states (174 atoms): 696 s on 16 vCPUs (Intel Xeon).", "rev-vdW-DF2 single points on 4 structures in the DFT code, with a search for lower electronic states (177 atoms): 3,131 s on 16 vCPUs (AMD EPYC).", "optB88-vdW single points on 4 structures in the DFT code, with a search for lower electronic states (177 atoms): 4,297 s on 16 vCPUs (Intel Xeon).", "RPBE single points on 4 structures in the DFT code, with a search for lower electronic states (177 atoms): 6,529 s on 16 vCPUs (Intel Xeon).", "r²SCAN+rVV10 force constants by finite differences in the DFT code, 12 runs (31 to 177 atoms): 2,237 to 14,233 s each on 16 vCPUs (Intel Xeon).", "r²SCAN+rVV10 force constants by finite differences in the DFT code (3 atoms): 57 s on 8 vCPUs (AMD EPYC)."]}